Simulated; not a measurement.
{"material": "amorphous In₅₆Mg₂₄Si₂₀ oxide", "nominal_atomic_percent": {"In": 22.58, "Mg": 9.68, "O": 59.68, "Si": 8.06}, "how_its_cells_were_made": "The learned potential PET-MAD-S 1.6 cooled 6 melts of about 99 atoms (starting temperature 3200 to 3900 K) at 71 to 86 K/ps, with its pressure corrected to DFT's, to 45% of their starting temperature, and then to 300 K in a few ps. VASP, in r²SCAN+rVV10 without spin, then relaxed each glass's atoms and volume at 0 K. Springs kept the hot anions from pairing. So fast a quench leaves more disorder than a real glass has, and the composition may really crystallise or unmix.", "cell": "Number 6 of 6. One cell's values scatter about the glass's.", "atoms_in_the_cell": {"In": 22, "Mg": 10, "O": 59, "Si": 8}, "structure": {"method": "A learned potential's quench, last relaxed in r²SCAN+rVV10 by our DFT code.", "cubic_cell_side_angstrom": 10.824, "positions_angstrom": {"In": [[6.6, 4.61, 9.47], [9.89, 7.98, 8.95], [0.5, 5.16, 9.77], [4.29, 6.54, 6.27], [5.8, 5.36, 3.5], [3.39, 9.68, 10.32], [0.88, 9.22, 3.82], [9.23, 0.13, 2.74], [10.47, 3.77, 7.2], [9.94, 6.54, 4.15], [1.25, 7.18, 1.25], [10.82, 0.99, 5.45], [8.73, 3.65, 4.45], [8.71, 7.86, 1.24], [6.34, 8.03, 8.67], [0.15, 10.31, 0.07], [3.6, 3.64, 8.2], [2.55, 9.92, 7.09], [7.64, 6.4, 6.45], [5.77, 3.08, 6.11], [2.28, 3.76, 4.67], [9.43, 2.61, 10.57]], "Mg": [[1.64, 1.8, 9.2], [8.78, 9.15, 5.83], [4.03, 0.14, 4.45], [6.75, 8.79, 3.81], [7.74, 1.09, 5.56], [1.71, 1.41, 1.86], [7.43, 10.46, 0.38], [7.08, 2.69, 1.63], [6.6, 1.27, 8.7], [3.74, 6.44, 9.78]], "O": [[9.12, 1.61, 4.19], [3.64, 3.05, 6.18], [0.1, 1.55, 7.74], [2.58, 7.88, 6.85], [2.18, 5.59, 5.86], [5.73, 3.12, 8.33], [0.43, 3.05, 5.45], [5.4, 5.85, 10.8], [0.47, 10.7, 2.22], [3.17, 1.5, 3.3], [4.11, 3.97, 3.47], [6.99, 10.0, 5.38], [2.63, 0.12, 8.8], [9.12, 9.42, 10.72], [4.25, 5.58, 8.14], [7.55, 3.48, 10.81], [7.1, 3.85, 3.16], [5.76, 0.75, 10.48], [1.78, 10.62, 5.26], [2.13, 5.99, 10.64], [10.4, 7.84, 2.53], [8.13, 7.52, 4.65], [6.16, 1.08, 6.77], [10.65, 9.98, 8.63], [1.32, 5.61, 2.64], [10.12, 6.85, 10.68], [9.8, 4.74, 3.06], [4.45, 7.79, 1.42], [5.88, 7.81, 6.61], [4.34, 8.23, 9.37], [6.39, 10.02, 8.19], [8.64, 1.05, 9.16], [1.53, 3.7, 8.5], [5.07, 2.34, 1.58], [9.65, 4.1, 9.01], [9.11, 0.16, 6.69], [3.36, 0.47, 0.81], [4.39, 10.13, 6.18], [6.78, 8.2, 0.01], [6.79, 6.8, 2.15], [4.43, 6.89, 3.98], [10.77, 4.07, 0.73], [1.14, 3.04, 2.87], [1.57, 8.85, 0.02], [3.59, 2.51, 10.08], [5.54, 1.73, 4.2], [7.36, 6.19, 8.53], [2.42, 8.3, 2.84], [8.4, 1.27, 1.22], [8.57, 8.15, 7.45], [0.45, 7.62, 5.36], [4.82, 9.43, 3.46], [5.95, 5.19, 5.61], [0.46, 6.55, 7.86], [7.89, 2.96, 6.19], [0.51, 1.5, 10.78], [9.96, 9.99, 4.51], [9.4, 5.25, 5.82], [7.74, 9.54, 2.27]], "Si": [[5.85, 7.14, 0.84], [0.38, 4.34, 2.27], [9.76, 0.45, 8.14], [1.34, 6.85, 6.51], [5.94, 10.26, 6.64], [4.45, 1.54, 0.23], [4.01, 8.13, 2.98], [4.5, 2.41, 3.15]]}}, "density": {"method": "The volume that VASP's r²SCAN+rVV10 gave after the learned potential's quench.", "known_error": "It was 4% from the measured density (root mean square) in 45 oxide glasses and dense films.", "g_per_cm3": 5.16}, "thermal_conductivity": {"method": "Calculated by the harmonic theory of Allen and Feldman, in r²SCAN+rVV10 without spin, by our plane-wave PAW DFT code. That relaxed the cell's atoms again at its volume, to 0.003 eV/Å, and found its force constants by perturbation theory, at 500 eV and Γ. They were interpolated to 4×4×4 wavevectors, with the long-ranged forces of the Born charges. A mode's diffusivity sums its couplings to the others by the heat flux, and we gave that sum's delta function a Gaussian's standard deviation of 1.2 meV, which is four spacings of the lower half of the modes. The modes have Bose–Einstein statistics, and the structure is frozen at every temperature. Anharmonicity, the long free paths of sound waves, any electrons' heat and a film's interfaces are left out.", "known_error": "It usually reads low, and it failed its check on films. For about 55 bulk oxide glasses at room temperature, it gave a median 0.8 of the measured value, and 0.65 to 1.1 for eight in ten. About a quarter of those were measured as diffusivities, which we multiplied by our own heat capacities. For 19 oxide and nitride films the median was 0.8 too, but that range was 0.5 to 1.6, and it predicted the changes between one laboratory's films no better than assuming none. In–Zn and In–Ga–Zn oxides read 0.45 to 0.75, and no oxide of Hf or Zr could be checked. Other temperatures are nearly unchecked, and the cold values can be much lower still, as Si₃N₄'s was at 100 K.", "at_300_k_w_per_m_k": 0.719, "along_x_y_and_z_at_300_k_w_per_m_k": [0.672, 0.721, 0.764], "by_temperature_w_per_m_k": {"100 K": 0.4, "150 K": 0.529, "200 K": 0.617, "250 K": 0.677, "300 K": 0.719, "400 K": 0.771, "500 K": 0.8, "600 K": 0.818}}, "dielectric_response": {"method": "Perturbation theory in r²SCAN+rVV10 by our DFT code, on a shifted 2×2×2 mesh, with the ions' part from the harmonic modes at Γ. One soft mode can dominate that part in a cell.", "known_error": "These weren't themselves checked against measurements. In 356 oxide cells both constants were a median 2% above those of a method in VASP, whose static constant erred by about 25% against measured oxides. That one was 1.6 to 1.8 times too high for five of nine films with much La or Zr, and only 0.4 to 0.6 of the four highest measured constants, those of Nb₂O₅, SrTa₂O₆, LaLuO₃ and a bismuth borate.", "electronic_dielectric_constant": 3.54, "static_dielectric_constant": 12.0, "mean_born_charges_e": {"In": 3.12, "Mg": 2.08, "O": -1.95, "Si": 3.21}}, "run_times": ["r²SCAN+rVV10 relaxation, perturbation theory with a field and Allen–Feldman sums in our DFT code (99 atoms): 570 s on 16 vCPUs (AMD EPYC)."]}